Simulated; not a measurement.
{"series": "Atoms on a site of Hf, beside a vacancy on a site of Se, in monolayer HfSe₂", "what_changes": "what is put in", "about": "These values are gathered from the members' own records, and the series may have further members that aren't given here. A pair of members is compared in the methods that have both. The methods disagree on it if two put it in opposite orders, each by more than any stated margin, and it's otherwise too close to tell if one is within that margin. Signs are counted likewise. A percentage is null where the mean size is within the margin. Agreement between methods doesn't show that they're right.", "quantities": [{"quantity": "the neutral defect's formation energy, with every element from its own phase, in eV", "methods_and_checks": ["Plane-wave DFT, of single defects or pairs in free-standing monolayers, in cells of 72 to 252 sites at Γ, with no spin–orbit coupling. Each charge's lowest shape and spin was searched for, and charged cells are corrected to a lone defect. HSE06, r²SCAN+rVV10 and rev-vdW-DF2 are relaxed on their own lattices. The screened hybrid, whose exact exchange follows the sheet's screening, is a single point on HSE06's structure. X_Y is X on a site of Y, v a vacancy, ad an adatom and i an interstitial. The levels missed their lab check, by about 15% of the gap against 12 that were measured on substrates, and ordered those no better than chance. HSE06's type of doping was right in 24 of 26 cases. No formation energy was checked against a measurement."], "members": [{"member": "v_Hf–v_Se", "note": "The defect overlaps its images, so this value depends on the cell's size. In r²SCAN+rVV10 it moves by +0.20 eV from Γ to the zone's boundary.", "HSE06": 7.35, "r²SCAN+rVV10": 7.47, "rev-vdW-DF2": 6.55}, {"member": "Ti_Hf–v_Se", "note": "The defect overlaps its images, so this value depends on the cell's size. In r²SCAN+rVV10 it moves by +0.20 eV from Γ to the zone's boundary. In rev-vdW-DF2 a carrier spreads over the cell, unlike in HSE06.", "HSE06": 3.56, "r²SCAN+rVV10": 3.76, "rev-vdW-DF2": 3.11}, {"member": "V_Hf–v_Se", "note": "Its reservoir is a metal that HSE06 suits poorly. The defect overlaps its images, so this value depends on the cell's size. In r²SCAN+rVV10 it moves by +0.17 eV from Γ to the zone's boundary.", "HSE06": 3.56, "r²SCAN+rVV10": 4.36, "rev-vdW-DF2": 4.27}, {"member": "Cr_Hf–v_Se", "note": "Its reservoir is a metal that HSE06 suits poorly. The defect overlaps its images, so this value depends on the cell's size. In r²SCAN+rVV10 it moves by +0.16 eV from Γ to the zone's boundary.", "HSE06": 4.41, "r²SCAN+rVV10": 4.84, "rev-vdW-DF2": 4.77}, {"member": "Nb_Hf–v_Se", "note": "The defect overlaps its images, so this value depends on the cell's size. In r²SCAN+rVV10 it moves by +0.23 eV from Γ to the zone's boundary.", "HSE06": 4.9, "r²SCAN+rVV10": 5.07, "rev-vdW-DF2": 4.5}, {"member": "Mo_Hf–v_Se", "note": "The defect overlaps its images, so this value depends on the cell's size. In r²SCAN+rVV10 it moves by +0.25 eV from Γ to the zone's boundary. In r²SCAN+rVV10 a carrier spreads over the cell, unlike in HSE06. At the charge 0, r²SCAN+rVV10 has another shape or spin than HSE06, and rev-vdW-DF2 starts from that.", "HSE06": 5.99, "r²SCAN+rVV10": 6.22, "rev-vdW-DF2": 5.64}, {"member": "Ta_Hf–v_Se", "note": "The defect overlaps its images, so this value depends on the cell's size. In r²SCAN+rVV10 it moves by +0.29 eV from Γ to the zone's boundary. In rev-vdW-DF2 a carrier spreads over the cell, unlike in HSE06.", "HSE06": 5.46, "r²SCAN+rVV10": 5.57, "rev-vdW-DF2": 4.69}, {"member": "W_Hf–v_Se", "note": "The defect overlaps its images, so this value depends on the cell's size. In r²SCAN+rVV10 it moves by +0.24 eV from Γ to the zone's boundary.", "HSE06": 7.05, "r²SCAN+rVV10": 7.17, "rev-vdW-DF2": 6.31}, {"member": "Re_Hf–v_Se", "note": "Its reservoir is a metal that HSE06 suits poorly. The defect overlaps its images, so this value depends on the cell's size. In r²SCAN+rVV10 it moves by +0.19 eV from Γ to the zone's boundary.", "HSE06": 7.1, "r²SCAN+rVV10": 7.38, "rev-vdW-DF2": 6.56}], "agreement": {"margin": 0.1, "all methods": {"on_each_member's_sign": {"agree": 9, "disagree": 0}, "on_each_pair's_order": {"agree": 31, "disagree": 1, "too_close_to_tell": 4}}, "r²SCAN+rVV10 against HSE06": {"on_each_member's_sign": {"agree": 9, "disagree": 0}, "on_each_pair's_order": {"agree": 33, "disagree": 0, "too_close_to_tell": 3}, "mean_difference": 0.273, "mean_absolute_difference_as_percent_of_the_mean_size": 5.0, "mean_absolute_difference_in_changes_between_members_as_percent_of_their_mean_size": 12.7}, "rev-vdW-DF2 against HSE06": {"on_each_member's_sign": {"agree": 9, "disagree": 0}, "on_each_pair's_order": {"agree": 31, "disagree": 1, "too_close_to_tell": 4}, "mean_difference": -0.331, "mean_absolute_difference_as_percent_of_the_mean_size": 10.4, "mean_absolute_difference_in_changes_between_members_as_percent_of_their_mean_size": 32.2}}}, {"quantity": "the (+1/0) level, in eV above the middle of each method's own gap", "methods_and_checks": ["Plane-wave DFT, of single defects or pairs in free-standing monolayers, in cells of 72 to 252 sites at Γ, with no spin–orbit coupling. Each charge's lowest shape and spin was searched for, and charged cells are corrected to a lone defect. HSE06, r²SCAN+rVV10 and rev-vdW-DF2 are relaxed on their own lattices. The screened hybrid, whose exact exchange follows the sheet's screening, is a single point on HSE06's structure. X_Y is X on a site of Y, v a vacancy, ad an adatom and i an interstitial. The levels missed their lab check, by about 15% of the gap against 12 that were measured on substrates, and ordered those no better than chance. HSE06's type of doping was right in 24 of 26 cases. No formation energy was checked against a measurement."], "members": [{"member": "v_Hf–v_Se", "note": "HSE06's gap is 1.36 eV. In HSE06 the charge +1 is never the lowest (negative U).", "HSE06": -0.78, "screened hybrid": -0.82}, {"member": "Ti_Hf–v_Se", "note": "HSE06's gap is 1.36 eV. In rev-vdW-DF2 a carrier spreads over the cell, unlike in HSE06.", "HSE06": 0.41, "screened hybrid": 0.34, "r²SCAN+rVV10": 0.27, "rev-vdW-DF2": 0.11}, {"member": "V_Hf–v_Se", "note": "HSE06's gap is 1.36 eV.", "HSE06": -0.15, "screened hybrid": -0.18, "r²SCAN+rVV10": -0.15, "rev-vdW-DF2": -0.11}, {"member": "Cr_Hf–v_Se", "note": "HSE06's gap is 1.36 eV.", "HSE06": -0.17, "screened hybrid": -0.07, "r²SCAN+rVV10": -0.01, "rev-vdW-DF2": -0.02}, {"member": "Nb_Hf–v_Se", "note": "HSE06's gap is 1.36 eV.", "HSE06": 0.19, "screened hybrid": 0.15, "r²SCAN+rVV10": 0.11, "rev-vdW-DF2": 0.04}, {"member": "Mo_Hf–v_Se", "note": "HSE06's gap is 1.36 eV. In r²SCAN+rVV10 and r²SCAN+rVV10 with spin–orbit coupling a carrier spreads over the cell, unlike in HSE06. At the charge 0, r²SCAN+rVV10 has another shape or spin than HSE06, and rev-vdW-DF2 starts from that.", "HSE06": 0.38, "screened hybrid": 0.35, "r²SCAN+rVV10": 0.28, "rev-vdW-DF2": 0.01}, {"member": "Ta_Hf–v_Se", "note": "HSE06's gap is 1.36 eV. In rev-vdW-DF2 a carrier spreads over the cell, unlike in HSE06.", "HSE06": 0.31, "screened hybrid": 0.29, "r²SCAN+rVV10": 0.22, "rev-vdW-DF2": 0.09}, {"member": "W_Hf–v_Se", "note": "HSE06's gap is 1.36 eV.", "HSE06": 0.35, "screened hybrid": 0.33, "r²SCAN+rVV10": 0.23, "rev-vdW-DF2": -0.01}, {"member": "Re_Hf–v_Se", "note": "HSE06's gap is 1.36 eV.", "HSE06": -0.03, "screened hybrid": -0.05, "r²SCAN+rVV10": -0.1, "rev-vdW-DF2": -0.24}], "agreement": {"margin": 0.1, "all methods": {"on_each_member's_sign": {"agree": 3, "disagree": 0, "too_close_to_tell": 6}, "on_each_pair's_order": {"agree": 19, "disagree": 2, "too_close_to_tell": 15}}, "screened hybrid against HSE06": {"on_each_member's_sign": {"agree": 7, "disagree": 0, "too_close_to_tell": 2}, "on_each_pair's_order": {"agree": 28, "disagree": 0, "too_close_to_tell": 8}, "mean_difference": -0.0189, "mean_absolute_difference_as_percent_of_the_mean_size": 13.4, "mean_absolute_difference_in_changes_between_members_as_percent_of_their_mean_size": 10.2}, "r²SCAN+rVV10 against HSE06": {"on_each_member's_sign": {"agree": 6, "disagree": 0, "too_close_to_tell": 2}, "on_each_pair's_order": {"agree": 19, "disagree": 0, "too_close_to_tell": 9}, "mean_difference": -0.055, "mean_absolute_difference_as_percent_of_the_mean_size": 38.2, "mean_absolute_difference_in_changes_between_members_as_percent_of_their_mean_size": 35.1}, "rev-vdW-DF2 against HSE06": {"on_each_member's_sign": {"agree": 2, "disagree": 0, "too_close_to_tell": 6}, "on_each_pair's_order": {"agree": 11, "disagree": 2, "too_close_to_tell": 15}, "mean_difference": -0.177, "mean_absolute_difference_as_percent_of_the_mean_size": 90.5, "mean_absolute_difference_in_changes_between_members_as_percent_of_their_mean_size": 76.5}}}, {"quantity": "the (0/-1) level, in eV above the middle of each method's own gap", "methods_and_checks": ["Plane-wave DFT, of single defects or pairs in free-standing monolayers, in cells of 72 to 252 sites at Γ, with no spin–orbit coupling. Each charge's lowest shape and spin was searched for, and charged cells are corrected to a lone defect. HSE06, r²SCAN+rVV10 and rev-vdW-DF2 are relaxed on their own lattices. The screened hybrid, whose exact exchange follows the sheet's screening, is a single point on HSE06's structure. X_Y is X on a site of Y, v a vacancy, ad an adatom and i an interstitial. The levels missed their lab check, by about 15% of the gap against 12 that were measured on substrates, and ordered those no better than chance. HSE06's type of doping was right in 24 of 26 cases. No formation energy was checked against a measurement."], "members": [{"member": "v_Hf–v_Se", "note": "HSE06's gap is 1.36 eV. In rev-vdW-DF2 a carrier spreads over the cell, unlike in HSE06. In HSE06 the charge -1 is never the lowest (negative U).", "HSE06": 0.55, "screened hybrid": 0.4, "r²SCAN+rVV10": 0.34, "rev-vdW-DF2": 0.29}, {"member": "Ti_Hf–v_Se", "note": "No such level was found in or near the gap."}, {"member": "V_Hf–v_Se", "note": "No such level was found in or near the gap."}, {"member": "Cr_Hf–v_Se", "note": "No such level was found in or near the gap."}, {"member": "Nb_Hf–v_Se", "note": "HSE06's gap is 1.36 eV. At the charge -1 the carrier is lower when spread over the cell in HSE06 and r²SCAN+rVV10, where a higher state that holds it is counted.", "HSE06": 1.05, "screened hybrid": 1.0, "r²SCAN+rVV10": 0.87}, {"member": "Mo_Hf–v_Se", "note": "HSE06's gap is 1.36 eV. In r²SCAN+rVV10 and r²SCAN+rVV10 with spin–orbit coupling a carrier spreads over the cell, unlike in HSE06. At the charge 0, r²SCAN+rVV10 has another shape or spin than HSE06, and rev-vdW-DF2 starts from that.", "HSE06": 0.83, "screened hybrid": 0.81, "r²SCAN+rVV10": 0.67, "rev-vdW-DF2": 0.36}, {"member": "Ta_Hf–v_Se", "note": "HSE06's gap is 1.36 eV. The defect overlaps its images, so this value depends on the cell's size. In r²SCAN+rVV10 it moves by +0.20 eV from Γ to the zone's boundary. At the charge -1, r²SCAN+rVV10 has another shape or spin than HSE06, and rev-vdW-DF2 starts from that. At the charge -1 the carrier is lower when spread over the cell in HSE06 and r²SCAN+rVV10, where a higher state that holds it is counted.", "HSE06": 0.97, "screened hybrid": 0.96, "r²SCAN+rVV10": 0.71}, {"member": "W_Hf–v_Se", "note": "HSE06's gap is 1.36 eV.", "HSE06": 0.66, "screened hybrid": 0.63, "r²SCAN+rVV10": 0.57, "rev-vdW-DF2": 0.35}, {"member": "Re_Hf–v_Se", "note": "HSE06's gap is 1.36 eV.", "HSE06": 0.4, "screened hybrid": 0.38, "r²SCAN+rVV10": 0.3, "rev-vdW-DF2": 0.07}], "agreement": {"margin": 0.1, "all methods": {"on_each_member's_sign": {"agree": 5, "disagree": 0, "too_close_to_tell": 1}, "on_each_pair's_order": {"agree": 9, "disagree": 0, "too_close_to_tell": 6}}, "screened hybrid against HSE06": {"on_each_member's_sign": {"agree": 6, "disagree": 0}, "on_each_pair's_order": {"agree": 13, "disagree": 0, "too_close_to_tell": 2}, "mean_difference": -0.0467, "mean_absolute_difference_as_percent_of_the_mean_size": 6.3, "mean_absolute_difference_in_changes_between_members_as_percent_of_their_mean_size": 17.1}, "r²SCAN+rVV10 against HSE06": {"on_each_member's_sign": {"agree": 6, "disagree": 0}, "on_each_pair's_order": {"agree": 11, "disagree": 0, "too_close_to_tell": 4}, "mean_difference": -0.167, "mean_absolute_difference_as_percent_of_the_mean_size": 22.4, "mean_absolute_difference_in_changes_between_members_as_percent_of_their_mean_size": 25.6}, "rev-vdW-DF2 against HSE06": {"on_each_member's_sign": {"agree": 3, "disagree": 0, "too_close_to_tell": 1}, "on_each_pair's_order": {"agree": 3, "disagree": 0, "too_close_to_tell": 3}, "mean_difference": -0.343, "mean_absolute_difference_as_percent_of_the_mean_size": 56.1, "mean_absolute_difference_in_changes_between_members_as_percent_of_their_mean_size": 46.4}}}]}